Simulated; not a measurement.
{"formula": "Bi12SiO20", "space_group": "I23", "property": "point defect", "of": {"defect": "P on Si's site"}, "method": {"name": "r²SCAN supercell at one k-point, searched from several starting structures in PBEsol, corrected for its size, and set against HSE06's band edges", "program": "VASP 6.6.1, with our DFT code for the band edges and the permittivity, and pydefect 0.10.1 for the correction", "known_error": "Twenty donors' levels were 0.15 eV from measured ones on average, but the seven deeper than 0.1 eV were 0.4 off and the worst 1.4; formation energies were 0.5 eV off for Schottky and Frenkel pairs, nearly all in halides, and a like calculation of neutral oxygen vacancies was 0.8 eV off."}, "notes": ["Charges from +1 to −1 were calculated, in a supercell of 66 atoms whose images lie 10.1 Å apart. There, at one mean-value k-point, away from Γ, VASP relaxed nine defect structures with PBEsol, and then, with r²SCAN, the best at each charge that the defect held. A relaxation stops, often at its first step in the second functional, once it is predicted to gain under 4 meV more in the first or 8 meV in the second, and that gain is counted. One that runs out of steps may have up to 50 meV left. The size correction (after Kumagai and Oba) uses a static permittivity of 42.", "Only the nearest neighbours are listed, so longer bonds may be left out. In such a compound of Bi, HSE06's gap may be too wide as well as too narrow, and the levels' depths err with it. The edges' error also passes into the formation energies of charged states, and of those with a shallow or localised carrier.", "The remaining notes are on the crystal's structure and ground state.", "With spin–orbit coupling a gap in r²SCAN is usually too narrow, so it needn't be nearer the real one than the gap without."], "caution": "Some of these results are doubtful; see the notes after them.", "values": {"host_band_gap_eV": 3.61, "stable_charges": [1, 0], "transition_levels": [{"charges": "+1/0", "above_valence_band_eV": 3.6, "below_conduction_band_eV": 0.01, "kind": "shallow donor"}], "formation_energy_with_fermi_level_at_valence_band_top_eV": {"+1": -2.76, "0": 0.84}, "formation_energy_with_fermi_level_in_mid_gap_eV": -0.96, "growth_for_these_energies": {"favours_the_defect": "most", "chemical_potentials_from_elements_at_0_K_eV": {"P": -4.11, "Si": -5.14}, "in_equilibrium_with": ["elemental Bi", "solid Bi₄Si₃O₁₂ from the Materials Project", "solid Bi₁₅O₂₁(PO₄) from the Materials Project"]}}, "structure": {"cell": {"a": 10.147}, "sites": [["Bi", "24f", 0.0162, 0.1759, 0.3178], ["Si", "2a", 0, 0, 0], ["O", "8c", 0.1972, 0.1972, 0.1972], ["O", "8c", 0.4061, 0.4061, 0.4061], ["O", "24f", 0.0136, 0.3667, 0.7503]], "relaxed_in": "r²SCAN", "starting_structure": "a measured one from the Crystallography Open Database"}, "ground_state": {"method": "r²SCAN", "program": "our DFT code", "energy_above_hull_meV_per_atom": 0, "magnetic_order": "none"}, "notes_on_the_results": {"notes": ["Aligned by the mean electrostatic potential, HSE06's valence-band top lies 0.53 eV below r²SCAN's, and its conduction-band bottom 0.20 eV above r²SCAN's, whose gap is 2.88 eV with the supercell's settings. These values leave out spin–orbit coupling, which narrows the ground state's gap by 0.35 eV. Unless it is said below, a deep level stays put while those edges move, so its depth changes by that edge's shift.", "The level (+1/0) is shallow: no deeper state of its electron was found by a search that began in PBEsol, and a hydrogen-like model with a calculated band mass of 1.2 free-electron masses binds it by under 0.01 eV.", "At a charge of +1, it has 4 O at 1.55 Å, where Si had 4 O at 1.65 Å.", "With the Fermi level at the valence-band top, the formation energy is 5.39 eV at a charge of −1. By these runs that charge is never stable, and in a larger cell the defect may not keep it.", "O₂ is taken as no richer than at 1000 K and 1 bar, and all else is at 0 K. With the Fermi level less than 2.76 eV above the valence-band top its energy is below zero, so it would form until it had pushed the Fermi level back.", "The remaining notes are on the crystal's structure and ground state.", "The ground state's band edges weren't searched for again with spin–orbit coupling, so its gap with that may be too wide.", "Without spin–orbit coupling, a wide gap in r²SCAN of an oxide of Bi is typically within about 10% of the measured edge of absorption."]}, "run_times": {"this_property": ["Our DFT code, r²SCAN single point (33 atoms, 5×5×5 k-mesh): 23 s on 16 vCPUs (AMD EPYC).", "Our DFT code, HSE06 single point with band energies (33 atoms, 3×3×3 k-mesh, bands at 2 k-points): 2.2 min on 16 vCPUs (AMD EPYC).", "Our DFT code, r²SCAN single point with band energies (33 atoms, 32 k-points, bands at 4 k-points): 27 s on 4 vCPUs (AMD EPYC).", "Our DFT code, r²SCAN DFPT Γ-point phonons, permittivity and Born charges with their ground state (33 atoms, 3×3×3 k-mesh, further k-points of its own for the field's response): 2.7 min on 16 vCPUs (AMD EPYC).", "pydefect, finite-size charge corrections, 8 runs: 2 to 3 s each on 4 vCPUs, summing to 22 s.", "Its runs, timed or not, include those on the perfect crystal, and any on an element, but not those behind its hull of competing phases."]}}